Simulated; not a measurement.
{"formula": "SrPd2AsP", "space_group": "I4/mmm", "property": "electric field gradients and quadrupole couplings", "method": {"name": "r²SCAN", "program": "dft", "known_error": "In our tests on 74 crystals, 83 quadrupole couplings of various elements lay typically 10% from the measured ones, and within 25% four times in five, though small ones can be far off."}, "notes": ["The gradients are for atoms at rest. Vzz is the tensor's principal value of largest size. A coupling is the size of eQVzz/h, for the isotope's tabulated quadrupole moment Q (Stone, IAEA, INDC(NDS)-0833, 2021). A site's number counts its element's sites in the structure's order."], "caution": "Some of these results are doubtful; see the notes after them.", "structure": {"cell": {"a": 4.375, "c": 20.051}, "sites": [["Sr", "4e", 0, 0, 0.1272], ["Pd", "4c", 0, 0.5, 0], ["Pd", "4e", 0, 0, 0.3014], ["As", "4e", 0, 0, 0.4295], ["P", "4d", 0, 0.5, 0.25]], "relaxed_in": "r²SCAN", "starting_structure": "a calculated one, made by putting other elements into a structure from the Materials Project or the Crystallography Open Database and relaxing it with the learned potential PET-OMat"}, "values": {"sites": {"Sr": {"Vzz_1e21_V_per_m2": -0.87, "asymmetry": 0.0, "isotope": "87Sr", "quadrupole_coupling_size_MHz": 6.4, "highest_NQR_line_MHz": 1.07}, "Pd1": {"Vzz_1e21_V_per_m2": null}, "Pd2": {"Vzz_1e21_V_per_m2": null}, "As": {"Vzz_1e21_V_per_m2": 9.11, "asymmetry": 0.0, "Vzz_axis": "along c (along its bonds to As and Pd)", "isotope": "75As", "quadrupole_coupling_size_MHz": 68.5, "highest_NQR_line_MHz": 34.3}, "P": {"Vzz_1e21_V_per_m2": -5.29, "asymmetry": 0.0}}}, "ground_state": {"method": "r²SCAN", "program": "dft", "energy_above_hull_meV_per_atom": 22, "magnetic_order": "none"}, "notes_on_the_results": {"notes": ["In 10²¹ V/m², Vzz comes out as +4.56 (asymmetry 0.17) at Pd1 and +0.28 (asymmetry 0.00) at Pd2. That isn't given as a value, since it's what is left of large parts that cancel, on which our codes have disagreed.", "By Löwdin's projections, As's p orbital along the axis of Vzz holds 1.12 electrons, and the two across it 1.28 each on average. These counts move charge from anions to cations, so they compare only between sites with like neighbours, and to about 0.03 electron. In our tests an imbalance of under 0.2 electron followed the gradient poorly.", "At Sr and P, a coarser mesh of k-points may change the gradient by up to a quarter, or by 0.04 × 10²¹ V/m² where it is small."]}, "run_times": {"this_property": ["r²SCAN single point with electric field gradients, 2 runs (10 atoms): 8 s (1,125 k-points) and 12 s (2,048 k-points) on 16 vCPUs (AMD EPYC).", "r²SCAN single point (10 atoms, 512 k-points): 24 s on 4 vCPUs (AMD EPYC).", "Together these used 6.9 vCPU-minutes."]}}